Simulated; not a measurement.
{"property": "migration barrier, by several methods", "host": "TiO2", "host_structure": "anatase", "defect": "interstitial Si", "charge": 4, "unpaired_electrons": 0, "definition": "The highest point of the lowest path that was found on which the guest can travel without end in at least one direction, counted from the defect's lowest form (a form is a relaxed local minimum), at a fixed charge and spin. As for diffusion in equilibrium, the path needn't pass through that form, though a guest that starts there has to get out of it first. The guest may take a host atom's site while that atom stays beside it (within 3.3 Å for the lowest form, unless the path has a lower one, and about 4.7 Å on the way, or 0.3 Å more in the larger cell). It leaves out the energy to form the defect, and any trapping at others. That path is r²SCAN's, for travel in all three dimensions. A rough first look in r²SCAN tried the charges +4, +2 and 0, and set aside +2 and 0, for which it had no lowest form that held its carriers. This one was taken as the only one left. It needn't be the stable one at a given Fermi level.", "in_every_method": "The structures are r²SCAN's, in fixed supercells on the host's r²SCAN lattice, and the other methods' values are at those. A method shares the doubts of those that it builds on. There is no zero-point, thermal or spin–orbit term, and the two functionals have no added dispersion term. The values are for supercells with no spin polarisation, and a state with opposite moments on two parts of the defect can be lower. A charged cell has a uniform background, and no correction, which would nearly cancel in a barrier.", "check_against_measurements": "The only measured barriers of interstitials in oxides were of H, Li and He in TiO₂, SnO₂ and In₂O₃. The methods agreed far better with each other than with those. The search can miss a lower form or path, which no later method would mend, and a measured barrier can include trapping or be along a harder direction.", "methods": [{"method": "r²SCAN", "program": "dft", "how": "Plane-wave PAW DFT, on the host's r²SCAN lattice, with the supercell fixed and all atoms free. Forms were relaxed from many starts and joined by climbing-image elastic bands, in r²SCAN at 420 eV, in 96 sites with one mean-value k-point. The search then went on from its low forms and hops in 216 sites with one mean-value k-point. In all it took 56 relaxations and 45 bands in r²SCAN. r²SCAN's barrier is from single points on the deciding structures, at 520 eV with 2×2×2 k-points. Those runs were made earlier, and aren't among the times below.", "known_error": "It missed 5 measured barriers in oxides by 0.42 eV on average (at worst 1.16 too low).", "barrier_eV": 1.72}, {"method": "HSE06", "program": "dft", "how": "r²SCAN's value, plus the change from r²SCAN to HSE06 in self-consistent single points, in 96 sites at 520 eV with one mean-value k-point.", "known_error": "It missed 5 measured barriers in oxides by 0.44 eV on average (at worst 1.17 too low).", "barrier_eV": 1.81}, {"method": "RPA+ on r²SCAN's orbitals", "program": "dft", "how": "r²SCAN's value, plus the change from r²SCAN to exact exchange with random-phase correlation and a local short-range correction, evaluated once on r²SCAN's orbitals. That is for the whole cell of 96 sites at 500 eV, without the cores' correlation, at the one k-point (½, ½, 0).", "known_error": "It missed 5 measured barriers in oxides by 0.47 eV on average (at worst 1.16 too low). Another k-point moved its change by up to 0.24 eV in a test with a small gap, and by 0.03 or less in four others.", "barrier_eV": 1.7, "each_run_with_its_scf": ["24.6 minutes on 32 vCPUs, with 24 GiB", "27.6 minutes on 32 vCPUs, with 24 GiB"]}, {"method": "RPA+ on HSE06's orbitals", "program": "dft", "how": "HSE06's value, plus the change from HSE06 to exact exchange with random-phase correlation and a local short-range correction, evaluated once on HSE06's orbitals. That is for the whole cell of 96 sites at 500 eV, without the cores' correlation, at the one k-point (½, ½, 0).", "known_error": "It missed 5 measured barriers in oxides by 0.47 eV on average (at worst 1.16 too low). Other k-points moved its change by up to 0.05 eV in five hops in Si and Ge.", "barrier_eV": 1.76, "each_run_with_its_scf": ["32.2 minutes on 32 vCPUs, with 33 GiB", "34.2 minutes on 32 vCPUs, with 33 GiB"]}, {"method": "CCSD(T) embedded in RPA+", "program": "dft", "how": "The value in RPA+ on HSE06's orbitals, plus the change when coupled cluster with singles, doubles and perturbative triples replaces it for 56 electrons on and around 1 Si and 7 O, in the same cell and at the same k-point. It keeps about 8 to 11 virtual natural orbitals for each occupied one, with an MP2 correction for more. The rest of the crystal stays in RPA+.", "known_error": "It missed 5 measured barriers in oxides by 0.46 eV on average (at worst 1.13 too low). A larger region or more virtual orbitals moved it by up to 0.03 eV in five simple closed-shell hops.", "barrier_eV": 1.76, "each_run_with_its_scf_and_rpa": ["72.3 minutes on 32 vCPUs, with 34 GiB", "69.7 minutes on 32 vCPUs, with 34 GiB"]}], "warnings_in_those_runs": {"correlation_precision": "With these settings, the correlated method runs partly below double precision."}, "structures": {"about": "r²SCAN's places in the smaller cell, in Å, of the atoms near the change, at the minimum and then at the saddle, where like atoms are paired by nearness. The saddle needn't lie beside the minimum, so the arrows needn't show a single hop, and an atom's periodic image may be nearer to the guest than the place that is shown. A star marks CCSD(T)'s region.", "unit_cell_ang": [[3.778, 0.0, 0.0], [0.0, 3.778, 0.0], [0.0, 0.0, 9.583]], "supercell_ang": [[-7.556, -7.556, 0.0], [7.556, -7.556, 0.0], [0.0, 7.556, 9.583]], "atoms": ["Si* 0.00 0.00 0.00 → -0.07 0.76 0.60", "O* 0.00 0.00 1.68 → 0.00 0.04 2.14", "O* 0.00 1.54 -0.69 → -0.01 1.93 -0.62", "O* 0.00 -1.54 -0.69 → -0.01 -2.09 -0.84", "O* -1.76 0.00 -0.09 → -1.46 -0.03 0.00", "O* 1.76 0.00 -0.09 → 1.39 0.01 0.04", "O* -2.00 1.89 1.53 → -1.55 1.83 1.42", "O* 2.01 1.89 1.53 → 1.73 1.87 1.49", "Ti -2.02 0.00 1.99 → -2.08 -0.12 2.07", "Ti -2.04 2.01 -0.44 → -2.09 2.08 -0.51", "Ti 2.02 0.00 1.99 → 2.07 -0.07 2.05", "Ti 2.04 2.01 -0.44 → 2.06 2.07 -0.47", "Ti -2.03 -2.02 -0.44 → -1.89 -1.98 -0.45", "Ti 2.04 -2.02 -0.44 → 1.86 -1.96 -0.44", "O -2.01 -1.89 1.53 → -2.04 -1.90 1.56", "O 2.01 -1.89 1.53 → 2.05 -1.88 1.55", "O 0.00 0.00 -3.20 → -0.01 0.00 -3.17"]}, "run_times": ["r²SCAN single point, in the DFT code, 2 runs (97 atoms): 17 to 18 s each on 16 vCPUs (AMD EPYC).", "HSE06 single point, in the DFT code, 2 runs (97 atoms): 88 s each on 16 vCPUs (AMD EPYC).", "RPA+ single point on r²SCAN's orbitals, in the DFT code, 2 runs (97 atoms): 1,476 to 1,657 s each on 32 vCPUs (AMD EPYC).", "RPA+ single point on HSE06's orbitals, in the DFT code, 2 runs (97 atoms): 1,936 to 2,051 s each on 32 vCPUs (AMD EPYC).", "CCSD(T) within RPA+ single point on HSE06's orbitals, in the DFT code, 2 runs (97 atoms): 4,184 to 4,340 s each on 32 vCPUs (AMD EPYC)."]}